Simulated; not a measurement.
{"formula": "BaAgBiCl6", "space_group": "P-31c", "property": "relaxed structure and formation energy", "method": {"name": "r²SCAN+rVV10", "program": "dft"}, "notes": ["A learned potential took the relaxation's first steps, and DFT finished it. No distortion of lower symmetry was looked for, except any that an order of spins or orbitals brings, so the crystal may be unstable against one.", "The values with spin–orbit coupling rest on a further run, with no atom moved. All the others leave it out. In our tests on four compounds of Pb, formation energies lay 0.12 eV per atom below measured enthalpies on average without the coupling, and 0.03 below with it.", "The hull is built from a list of measured and predicted phases of these elements, in the same method. Most of those were relaxed by a learned potential and then loosely by DFT, which in a few left the potential's cell as it was.", "In our tests the cohesive energies of 22 transition metals missed by 0.4 eV per atom on average, and a compound carries its elements' errors in proportion.", "Without spin–orbit coupling, which lowers free atoms of Tl, Pb, Bi and Po, the cohesive energy is too high.", "The formation energy is relative to fcc Ag, bcc Ba, rhombohedral Bi and Cl₂ molecules.", "Our list of phases has no other structure of this formula, so none was compared.", "r²SCAN+rVV10 puts Cu's and Ag's filled d levels too high, so such a compound's gap is typically 1 to 2 eV too narrow, and can close.", "With spin–orbit coupling a gap in r²SCAN+rVV10 is usually too narrow, so it needn't be nearer the real one than the gap without."], "structure": {"cell": {"a": 7.33, "c": 11.416}, "sites": [["Ag", "2b", 0, 0, 0], ["Ba", "2c", "1/3", "2/3", 0.25], ["Bi", "2d", "2/3", "1/3", 0.25], ["Cl", "12i", 0.0368, 0.3469, 0.6175]], "relaxed_in": "r²SCAN+rVV10", "before_relaxation": {"source": "a calculated one from the Alexandria database", "space_group": "P-31c", "cell": {"a": 7.416, "c": 11.893}, "sites": [["Ag", "2b", 0, 0, 0], ["Ba", "2c", "1/3", "2/3", 0.25], ["Bi", "2d", "2/3", "1/3", 0.25], ["Cl", "12i", 0.0376, 0.3497, 0.6206]]}}, "values": {"formation_energy_eV_per_atom": -1.627, "energy_above_hull_meV_per_atom": 90, "cohesive_energy_eV_per_atom": 3.38, "band_gap_eV": 3.06, "gap_is_direct": false, "least_direct_gap_eV": 3.24, "density_g_per_cm3": 4.17, "volume_Å3_per_atom": 29.51, "magnetic_order": "none", "formation_energy_with_spin_orbit_eV_per_atom": -1.578, "band_gap_with_spin_orbit_eV": 2.39, "least_direct_gap_with_spin_orbit_eV": 2.54, "dimensions_of_bonding": 3, "is_polar": false, "nearest_neighbours_Å": {"Bi–Cl": 2.72, "Ag–Cl": 2.77, "Ba–Cl": 3.06}, "neighbours": {"Ag": "6 Cl at 2.77 Å [AgCl₆ octahedron, angles 82 to 98°]", "Ba": "6 Cl at 3.06 Å [BaCl₆ octahedron, angles 80 to 98°]", "Bi": "6 Cl at 2.72 Å [BiCl₆ octahedron, angles 84 to 93°]", "Cl": "1 Bi at 2.72 Å, 1 Ag at 2.77 Å and 1 Ba at 3.06 Å"}, "lowest_mixture_of_other_formulas": [{"formula": "Ba2BiCl7", "space_group": "P2_1/c", "share_of_atoms": 0.556, "formation_energy_eV_per_atom": -2.33, "structure_is_by_analogy": true}, {"formula": "AgCl", "space_group": "Fm-3m", "share_of_atoms": 0.222, "formation_energy_eV_per_atom": -0.673, "structure_is_from": "the Materials Project"}, {"formula": "BiCl3", "space_group": "Cmc2_1", "share_of_atoms": 0.222, "formation_energy_eV_per_atom": -1.23, "structure_is_from": "our own calculations"}], "energy_above_that_mixture_meV_per_atom": 90}, "notes_on_the_results": {"notes": ["Through its 6 Cl, Ag shares corners with 6 Ba and 6 Bi. Through its 6 Cl, Ba shares edges with 3 Bi, and corners with 6 Ag. Through its 6 Cl, Bi shares edges with 3 Ba, and corners with 6 Ag.", "No moments survive from a start with parallel spins.", "The band gap is indirect, from M to a point near k = (0.33, 0.33, 0.46). The least direct gap lies at a point near k = (0.67, −0.33, 0.42). Here k is in the reciprocal axes of the conventional cell."], "on_the_method": {"known_error": "On compounds with a large volume per atom in our tests, it missed measured formation enthalpies by 0.06 eV per atom and volumes by 1.7% on average. Its competing phases and elements may have used any of our builds. Put on one zero, their energies agreed within 0.13 meV per atom in nine of ten, but about one magnetic run in fifty ended in another state."}}, "run_times": {"relaxation_and_ground_state": ["The learned potential PET-MAD, first guess at the structure, which DFT may not use (18 atoms): 19 s on 4 vCPUs (Intel Xeon).", "r²SCAN+rVV10 single point, 2 runs (18 atoms, 18 k-points): 17 s and 33 s (spin-polarised) on 4 vCPUs (Intel Xeon).", "r²SCAN+rVV10 single point (18 atoms, 81 k-points): 13 s on 16 vCPUs (Intel Xeon).", "r²SCAN+rVV10 relaxation (18 atoms, 18 k-points, 5 steps): 17 s on 16 vCPUs (Intel Xeon).", "r²SCAN+rVV10 single point with band energies, 2 runs (18 atoms, 32 k-points): 11 s (bands at 26 k-points) and 13 s (bands at 13 k-points) on 16 vCPUs (Intel Xeon).", "r²SCAN+rVV10+SOC single point with band energies, 2 runs (18 atoms, 18 k-points): 36 s (bands at 10 k-points) and 37 s (with a search for the band edges over many further k-points) on 16 vCPUs (Intel Xeon).", "Together these used 38 vCPU-minutes."]}}